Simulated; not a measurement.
{"material": "amorphous SiO₂/largely crystalline HfO₂ with an oxide layer of 50% Ge and 50% Nb", "family": "dipole layers between amorphous silica and largely crystalline hafnia", "design": {"dopant": "Nb", "codopant": "Ge", "share": 50}, "added_cations_1e14_per_cm2": {"Ge": 3.63, "Nb": 3.63}, "method": "Learned potentials made this structure. NEP89 quenched the two films, and PET-MAD relaxed them, and then, with every mass set to 25 u, melted the middle of the stack at 5000 K, held it at 3200 K for 4.5 ps, cooled it to 1400 K in 9 ps and then to 100 K, and relaxed it. r²SCAN at 500 eV (PAW, Γ point, dipole correction) then relaxed it for up to 12 steps, towards 0.12 eV/Å. Atoms tagged 0 stayed where the potentials put them, and those tagged 2 moved as one body. The undoped stacks' and crystalline oxides' values were calculated beforehand in the DFT code, with the same PAW files. A threshold shift is the vacuum step of a blank, which is the same stack with a layer of HfO₂, less this stack's.", "check_against_measurements": "This method missed its check: for six elements, differences between mean shifts were 0.32 V off, where 0.25 was allowed and predicting no change gives 0.44. That supports a large change's direction, and not its size. The other quantities are unchecked. No measured shift was compared for Ge. No measured shift was compared for Nb.", "limits": "There is no silicon channel, gate metal or fixed charge, and the layer was put at the interface by hand. The potentials have no explicit long-range electrostatics. PET-MAD's energies favour large dipoles more than r²SCAN's do, so it probably exaggerates differences between layers. The slab's free faces can set its gap. The melt's height is fixed by an assumed volume for each oxide, which the added thickness mostly repeats.", "note": "This is one small glass. Its step scatters from glass to glass by 0.6 to 1.2 V, depending on the layer, so only the mean of many is a prediction. A state's shares are as the DFT code divides it among the atoms, and another division would give other shares.", "zero_of_the_shifts": "The blank only adds HfO₂ to HfO₂, which should shift nothing, yet its vacuum step lies 0.26 ± 0.05 V from that of the stack with no layer, for an unknown cause. So the zero of these shifts is unsure by about that much, and those from the blank were mostly more negative than the measured ones. This layer's mean shift is negative from the blank and positive from the stack with no layer, so the calculation doesn't show which way it moves a threshold.", "threshold_shift_of_all_cells_V": {"mean": -0.135, "standard_error": 0.064, "cells": 125, "mean_from_the_stack_with_no_layer": 0.124}, "r2SCAN": {"vacuum_step_hafnia_less_silica_eV": -1.031, "slab_gap_eV": 3.214, "highest_filled_state_shares": {"Si": 0.0, "O": 0.95, "Hf": 0.05, "Nb": 0.0, "Ge": 0.0}, "lowest_empty_state_shares": {"Si": 0.0, "O": 0.35, "Hf": 0.01, "Nb": 0.62, "Ge": 0.02}, "threshold_shift_V": -1.061, "largest_force_left_eV_per_angstrom": 0.088, "dopants": {"Ge": {"effective_coordination_number": 3.95, "oxygen_bond_angstrom": 1.752, "share_of_its_oxygens_on_Si": 0.29, "share_of_its_oxygens_on_Hf": 0.21}, "Nb": {"effective_coordination_number": 4.38, "oxygen_bond_angstrom": 1.899, "share_of_its_oxygens_on_Si": 0.12, "share_of_its_oxygens_on_Hf": 0.38}}, "Si_O_Si_bridges": 45, "oxygens_on_one_Si": 6, "O_O_bonds": 0}, "structure_from_the_learned_potentials": {"cell_angstrom": [10.5, 10.5, 30.0], "elements": "Si O Si Si Si O O O O Si O O Si O O O O O Si O O Si O O Si Si O Si O Si O O O O Si O O Si O Si O O O Si Si O Si Si Si O Si O O O Si O O O O O O O O Si O O O O O Si O O O Hf Hf Hf Hf Hf Hf O Hf O Hf O O O O O Hf Hf O O O O Hf O O O Hf O O O O O Hf O O O O Hf Hf Hf Hf O O O O O O O O Hf O Hf O O O Hf O O O O Hf O O O O Hf O Hf O O Hf O O Nb Ge O Ge O O O O O O Ge O O Nb Ge O Nb Nb O O O O O O O", "tags": "11110110001110111110001100100110001001000111100100111100011001000011011112122121111121212221122221111212121121221211221111211221112211222222122211111111111111111111111111", "positions_angstrom": [[1.878, 5.305, 12.042], [0.266, 10.134, 11.378], [0.462, 8.551, 11.368], [2.254, 7.211, 9.745], [8.864, 7.868, 6.618], [10.134, 1.912, 12.146], [1.638, 5.911, 10.54], [5.533, 2.681, 6.955], [7.373, 4.471, 6.315], [2.384, 2.802, 9.171], [4.225, 10.177, 10.947], [9.229, 3.82, 10.55], [4.906, 4.825, 11.956], [10.433, 10.126, 8.846], [5.939, 9.01, 12.386], [8.825, 1.076, 10.11], [7.492, 8.511, 10.45], [3.399, 1.845, 9.958], [8.46, 7.489, 9.677], [9.747, 3.645, 5.666], [7.304, 3.575, 8.759], [9.928, 2.061, 6.046], [10.126, 6.117, 14.696], [3.79, 9.455, 13.748], [4.35, 5.27, 9.075], [6.373, 3.944, 7.466], [2.018, 8.317, 10.927], [0.784, 9.171, 7.834], [3.167, 4.187, 8.956], [0.699, 7.121, 14.033], [0.702, 4.239, 12.287], [6.188, 0.344, 5.936], [8.029, 0.079, 7.782], [1.421, 7.861, 8.52], [0.033, 3.206, 11.256], [2.064, 2.247, 7.708], [4.922, 0.519, 8.289], [6.106, 2.031, 12.142], [10.311, 8.581, 6.697], [8.949, 4.845, 6.448], [3.718, 6.763, 9.155], [3.319, 4.628, 12.079], [1.241, 8.016, 15.27], [8.513, 4.526, 9.316], [4.657, 0.85, 9.886], [1.906, 10.106, 7.151], [2.13, 1.106, 6.574], [9.474, 0.573, 11.514], [5.07, 1.144, 6.789], [5.334, 5.141, 7.807], [7.473, 8.852, 12.027], [7.93, 7.572, 12.934], [5.957, 1.592, 10.578], [8.024, 5.953, 9.906], [7.746, 10.481, 6.176], [3.649, 1.097, 5.991], [9.071, 6.394, 5.943], [5.249, 5.033, 10.395], [0.032, 0.367, 15.791], [9.815, 1.931, 7.676], [0.899, 1.515, 5.576], [5.297, 0.945, 13.021], [9.45, 4.824, 8.005], [9.256, 0.728, 8.614], [8.181, 7.773, 8.103], [7.981, 8.925, 5.736], [5.507, 3.463, 12.491], [8.368, 10.18, 12.307], [8.751, 1.072, 5.459], [4.683, 10.004, 12.528], [9.929, 7.774, 10.348], [1.053, 2.874, 10.052], [1.592, 9.126, 20.698], [6.946, 9.276, 24.112], [5.095, 7.69, 19.099], [8.696, 6.692, 23.013], [5.194, 1.441, 23.01], [3.431, 4.995, 20.413], [5.194, 6.69, 23.014], [6.851, 6.291, 18.786], [6.917, 5.06, 20.431], [5.469, 6.041, 12.834], [8.798, 2.454, 19.282], [4.51, 7.903, 17.004], [1.693, 0.071, 24.481], [8.638, 3.913, 20.71], [10.449, 5.284, 22.534], [10.458, 1.146, 18.979], [10.446, 9.279, 24.113], [1.694, 6.691, 23.017], [10.442, 0.033, 22.529], [1.719, 1.198, 20.859], [1.685, 6.404, 20.942], [3.443, 0.028, 22.526], [10.446, 4.027, 24.115], [6.946, 2.554, 22.723], [1.693, 2.877, 24.538], [5.203, 6.433, 20.827], [8.514, 7.529, 18.893], [1.289, 2.53, 17.002], [8.595, 6.445, 20.789], [8.696, 8.128, 24.54], [1.67, 3.934, 20.595], [5.194, 0.069, 24.483], [6.95, 10.188, 20.32], [10.446, 7.809, 22.722], [6.969, 3.658, 18.778], [5.32, 5.304, 16.679], [8.693, 0.07, 24.487], [3.439, 10.301, 20.416], [8.696, 1.441, 23.012], [3.446, 9.277, 24.111], [10.499, 10.346, 20.458], [1.695, 8.131, 24.541], [6.991, 1.021, 18.698], [8.891, 7.735, 16.855], [6.947, 0.027, 22.527], [3.444, 7.803, 22.725], [5.22, 9.139, 20.632], [8.891, 9.141, 20.135], [1.878, 6.298, 13.316], [5.044, 2.441, 19.173], [10.445, 2.561, 22.72], [1.689, 2.502, 19.07], [10.468, 6.606, 18.996], [6.946, 7.804, 22.724], [8.692, 5.319, 24.484], [1.779, 7.63, 19.329], [8.643, 1.125, 20.862], [2.857, 10.023, 16.28], [5.195, 2.877, 24.537], [3.441, 5.276, 22.531], [10.408, 5.089, 20.404], [5.203, 3.88, 20.629], [6.943, 5.278, 22.529], [3.444, 2.554, 22.723], [5.193, 5.318, 24.487], [3.444, 4.026, 24.114], [8.697, 2.878, 24.54], [1.692, 1.443, 23.009], [3.428, 1.151, 18.924], [5.195, 8.128, 24.537], [6.945, 4.025, 24.112], [1.695, 5.32, 24.494], [0.733, 9.04, 18.128], [1.132, 9.514, 16.398], [10.326, 2.079, 16.266], [3.394, 8.875, 19.005], [8.902, 6.285, 15.916], [3.44, 3.633, 18.842], [7.016, 3.024, 15.351], [9.791, 2.83, 14.743], [8.615, 4.983, 17.035], [7.431, 5.757, 14.987], [10.38, 3.665, 18.942], [6.628, 6.819, 13.842], [0.122, 8.073, 12.874], [7.848, 0.702, 15.063], [4.558, 9.061, 15.648], [8.215, 2.24, 14.274], [5.692, 10.365, 16.373], [6.725, 4.36, 16.856], [6.9, 1.256, 16.661], [5.278, 1.148, 20.791], [8.759, 2.061, 17.174], [5.557, 2.527, 17.115], [7.66, 2.221, 12.629], [6.84, 8.798, 18.781], [3.348, 6.375, 18.959], [5.863, 8.022, 14.791]]}, "structure_after_r2SCAN": {"cell_angstrom": [10.5, 10.5, 30.0], "elements": "Si O Si Si Si O O O O Si O O Si O O O O O Si O O Si O O Si Si O Si O Si O O O O Si O O Si O Si O O O Si Si O Si Si Si O Si O O O Si O O O O O O O O Si O O O O O Si O O O Hf Hf Hf Hf Hf Hf O Hf O Hf O O O O O Hf Hf O O O O Hf O O O Hf O O O O O Hf O O O O Hf Hf Hf Hf O O O O O O O O Hf O Hf O O O Hf O O O O Hf O O O O Hf O Hf O O Hf O O Nb Ge O Ge O O O O O O Ge O O Nb Ge O Nb Nb O O O O O O O", "tags": "11110110001110111110001100100110001001000111100100111100011001000011011112122121111121212221122221111212121121221211221111211221112211222222122211111111111111111111111111", "positions_angstrom": [[1.844, 5.295, 12.068], [0.322, 10.142, 11.379], [0.443, 8.547, 11.343], [2.252, 7.201, 9.746], [8.864, 7.868, 6.618], [10.116, 1.916, 12.144], [1.639, 5.906, 10.557], [5.533, 2.681, 6.955], [7.373, 4.471, 6.315], [2.384, 2.802, 9.171], [4.23, 10.127, 10.889], [9.209, 3.81, 10.545], [4.851, 4.899, 11.981], [10.433, 10.126, 8.846], [5.986, 9.265, 12.483], [8.825, 1.045, 10.118], [7.431, 8.498, 10.479], [3.356, 1.812, 9.962], [8.42, 7.505, 9.684], [9.747, 3.645, 5.666], [7.304, 3.575, 8.759], [9.928, 2.061, 6.046], [10.003, 6.168, 14.756], [3.697, 9.448, 13.672], [4.35, 5.27, 9.075], [6.373, 3.944, 7.466], [2.006, 8.302, 10.929], [0.784, 9.171, 7.834], [3.167, 4.187, 8.956], [0.588, 7.112, 14.02], [0.659, 4.239, 12.284], [6.188, 0.344, 5.936], [8.029, 0.079, 7.782], [1.421, 7.861, 8.52], [0.015, 3.202, 11.248], [2.064, 2.247, 7.708], [4.922, 0.519, 8.289], [5.985, 2.095, 12.123], [10.311, 8.581, 6.697], [8.949, 4.845, 6.448], [3.718, 6.763, 9.155], [3.28, 4.591, 12.108], [1.142, 8.117, 15.159], [8.508, 4.534, 9.315], [4.629, 0.842, 9.872], [1.906, 10.106, 7.151], [2.13, 1.106, 6.574], [9.508, 0.558, 11.518], [5.07, 1.144, 6.789], [5.334, 5.141, 7.807], [7.457, 8.884, 12.052], [7.798, 7.564, 12.943], [5.887, 1.648, 10.561], [8.016, 5.958, 9.908], [7.746, 10.481, 6.176], [3.649, 1.097, 5.991], [9.071, 6.394, 5.943], [5.215, 5.081, 10.421], [-0.193, 0.478, 15.762], [9.815, 1.931, 7.676], [0.899, 1.515, 5.576], [4.994, 1.114, 12.947], [9.45, 4.824, 8.005], [9.256, 0.728, 8.614], [8.181, 7.773, 8.103], [7.981, 8.925, 5.736], [5.618, 3.606, 12.49], [8.472, 10.113, 12.328], [8.751, 1.072, 5.459], [4.599, 10.078, 12.504], [9.901, 7.819, 10.298], [1.044, 2.892, 10.044], [1.239, 9.275, 20.614], [6.609, 9.421, 24.114], [4.781, 7.823, 19.105], [8.359, 6.836, 23.015], [4.857, 1.585, 23.013], [3.107, 5.136, 20.415], [4.857, 6.834, 23.016], [6.541, 6.422, 18.786], [6.594, 5.196, 20.424], [5.258, 6.183, 12.856], [8.472, 2.604, 19.286], [4.184, 7.964, 16.958], [1.356, 0.216, 24.484], [8.307, 4.057, 20.716], [10.112, 5.428, 22.536], [10.136, 1.273, 18.978], [10.108, 9.423, 24.115], [1.357, 6.835, 23.02], [10.104, 0.177, 22.531], [1.387, 1.341, 20.868], [1.365, 6.556, 20.93], [3.106, 0.172, 22.529], [10.108, 4.171, 24.117], [6.609, 2.698, 22.725], [1.355, 3.021, 24.54], [4.869, 6.574, 20.824], [8.185, 7.657, 18.883], [0.993, 2.662, 17.034], [8.265, 6.596, 20.784], [8.359, 8.272, 24.542], [1.35, 4.078, 20.612], [4.857, 0.213, 24.486], [6.628, 10.322, 20.327], [10.109, 7.954, 22.725], [6.666, 3.79, 18.762], [5.135, 5.41, 16.569], [8.356, 0.214, 24.49], [3.115, 10.432, 20.41], [8.359, 1.586, 23.015], [3.108, 9.421, 24.113], [10.155, 10.508, 20.483], [1.358, 8.275, 24.544], [6.686, 1.146, 18.715], [8.575, 7.746, 16.844], [6.61, 0.171, 22.529], [3.107, 7.947, 22.728], [4.899, 9.277, 20.638], [8.586, 9.291, 20.098], [1.794, 6.271, 13.355], [4.725, 2.581, 19.163], [10.107, 2.705, 22.722], [1.366, 2.639, 19.099], [10.14, 6.743, 18.998], [6.609, 7.948, 22.726], [8.355, 5.463, 24.487], [1.464, 7.76, 19.279], [8.311, 1.273, 20.868], [2.702, 10.197, 16.157], [4.858, 3.021, 24.539], [3.104, 5.42, 22.533], [10.088, 5.237, 20.412], [4.889, 4.017, 20.616], [6.605, 5.422, 22.531], [3.107, 2.698, 22.726], [4.856, 5.462, 24.489], [3.106, 4.17, 24.117], [8.359, 3.022, 24.542], [1.355, 1.587, 23.011], [3.107, 1.285, 18.932], [4.858, 8.272, 24.54], [6.608, 4.169, 24.115], [1.358, 5.464, 24.496], [0.549, 9.086, 17.93], [0.988, 9.64, 16.254], [10.051, 2.165, 16.295], [3.1, 9.006, 18.995], [8.71, 6.296, 15.92], [3.117, 3.767, 18.85], [6.718, 3.013, 15.288], [9.519, 2.878, 14.749], [8.381, 4.982, 17.013], [7.272, 5.756, 14.936], [10.063, 3.803, 18.968], [6.468, 6.896, 13.869], [0.023, 7.993, 12.797], [7.591, 0.702, 15.129], [4.363, 9.111, 15.617], [7.976, 2.211, 14.299], [5.42, 10.423, 16.445], [6.484, 4.399, 16.778], [6.611, 1.323, 16.68], [4.951, 1.287, 20.784], [8.465, 2.155, 17.179], [5.279, 2.635, 17.098], [7.538, 2.061, 12.632], [6.517, 8.934, 18.785], [3.034, 6.498, 18.946], [5.782, 8.11, 14.862]]}, "run_times": ["melt and quench of 2 cells with the learned potential PET-MAD, 64 runs (170 atoms): 2,487 to 5,472 s each on 4 vCPUs (AMD EPYC, Intel Xeon).", "r²SCAN relaxation, 128 runs (170 atoms): 121 to 1,749 s each on 16 vCPUs (AMD EPYC, Intel Xeon).", "HSE06 single point, 4 runs (170 atoms): 461 to 986 s each on 16 vCPUs (AMD EPYC, Intel Xeon)."]}